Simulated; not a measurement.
{"formula": "Sr2Mg4SnGe3", "space_group": "P-4m2", "property": "relaxed structure and formation energy", "method": {"name": "r²SCAN", "program": "dft", "known_error": "On alloys and other crystals with few anions or none in our tests, it missed measured formation enthalpies by 0.05 eV per atom and volumes by 1.5% on average. Its competing phases and elements may have used any of our builds. Put on one zero, their energies agreed within 0.13 meV per atom in nine of ten, but about one magnetic run in fifty ended in another state."}, "notes": ["A learned potential took the relaxation's first steps, and DFT finished it. No distortion of lower symmetry was looked for, except any that an order of spins or orbitals brings, so the crystal may be unstable against one.", "The values with spin–orbit coupling rest on a further run, with no atom moved. All the others leave it out.", "The hull is built from a list of measured and predicted phases of these elements, in the same method. Most of those were relaxed by a learned potential and then loosely by DFT, which in a few left the potential's cell as it was.", "The states at the Fermi level are averaged over about 0.1 eV.", "A label such as Mg1 counts that element's sites, in the structure's order.", "Our list of phases has no other structure of this formula, so none was compared.", "r²SCAN puts grey tin, the reference for Sn, about 0.1 eV per atom too far below white tin, the metal (against the real difference in Mehl et al., arXiv:2010.07168). So a metal's formation energy can be about 0.1 eV too high for each Sn atom, as our fit to measured intermetallics also finds, with a wide scatter. That changes its energy above the hull only where elemental Sn is a competing phase."], "values": {"formation_energy_eV_per_atom": -0.484, "energy_above_hull_meV_per_atom": 44, "cohesive_energy_eV_per_atom": 3.02, "band_gap_eV": 0.0, "states_at_fermi_level_per_eV_per_atom": 0.18, "unenhanced_sommerfeld_coefficient_mJ_per_K2_per_mol_of_atoms": 0.42, "density_g_per_cm3": 4.14, "volume_Å3_per_atom": 24.41, "magnetic_order": "none", "formation_energy_with_spin_orbit_eV_per_atom": -0.485, "band_gap_with_spin_orbit_eV": 0.0, "states_at_fermi_level_with_spin_orbit_per_eV_per_atom": 0.17, "dimensions_of_bonding": 3, "is_polar": false, "nearest_neighbours_Å": {"Mg–Ge": 2.59, "Mg–Sn": 2.83, "Sr–Mg": 3.5}, "neighbours": {"Sr": "8 Mg (4 at 3.50 and 4 at 3.66 Å), 6 Ge (4 at 3.51 and 2 at 3.71 Å) and 2 Sn at 3.71 Å [1 more Ge at 4.37 Å]", "Mg1 and Mg2": "4 Ge at 2.76 Å, 4 Mg at 3.26 Å and 4 Sr at 3.66 Å", "Mg3": "3 Ge (1 at 2.59 and 2 at 2.83 Å), 2 Sn at 2.83 Å and 4 Sr at 3.50 Å", "Sn": "4 Mg at 2.83 Å, 4 Ge at 3.26 Å and 4 Sr at 3.71 Å [distorted cuboctahedron]", "Ge1": "4 Mg at 2.83 Å, 4 Sn at 3.26 Å and 4 Sr at 3.71 Å [distorted cuboctahedron]", "Ge2": "5 Mg (1 at 2.59 and 4 at 2.76 Å) and 4 Sr at 3.51 Å"}, "lowest_mixture_of_other_formulas": [{"formula": "SrMg4Ge3", "space_group": "P4/mmm", "share_of_atoms": 0.8, "formation_energy_eV_per_atom": -0.461, "structure_is_by_analogy": true}, {"formula": "SrSn", "space_group": "Cmcm", "share_of_atoms": 0.2, "formation_energy_eV_per_atom": -0.795, "structure_is_from": "the Materials Project"}], "energy_above_that_mixture_meV_per_atom": 44}, "structure": {"cell": {"a": 4.606, "c": 11.504}, "sites": [["Sr", "2g", 0, 0.5, 0.247], ["Mg", "1a", 0, 0, 0], ["Mg", "1b", 0.5, 0.5, 0], ["Mg", "2g", 0, 0.5, 0.6426], ["Sn", "1c", 0.5, 0.5, 0.5], ["Ge", "1d", 0, 0, 0.5], ["Ge", "2g", 0, 0.5, 0.8675]], "relaxed_in": "r²SCAN", "before_relaxation": {"source": "a calculated one from the Alexandria database", "space_group": "P-4m2", "cell": {"a": 4.628, "c": 11.601}, "sites": [["Sr", "2g", 0, 0.5, 0.2479], ["Mg", "1a", 0, 0, 0], ["Mg", "1b", 0.5, 0.5, 0], ["Mg", "2g", 0, 0.5, 0.6422], ["Sn", "1c", 0.5, 0.5, 0.5], ["Ge", "1d", 0, 0, 0.5], ["Ge", "2g", 0, 0.5, 0.8674]]}}, "notes_on_the_results": {"notes": ["The formation energy is relative to fcc Sr (ferromagnetic in r²SCAN, unlike the real metal; the moments lower that metal by about 8 meV per Sr atom), hcp Mg, grey Sn and diamond Ge.", "No moments survive from a start with parallel spins.", "It has no gap, as the valence and conduction bands overlap, by at least 0.44 eV.", "With spin–orbit coupling it has no gap, as the valence and conduction bands overlap by at least 0.41 eV. Without it there is none, as they overlap by at least 0.44 eV. The two overlaps come from different k-points, so a change in them needn't all be the coupling's."]}, "run_times": {"relaxation_and_ground_state": ["The learned potential PET-MAD, first guess at the structure, which DFT may not use (10 atoms): 12 s on 4 vCPUs (Intel Xeon).", "r²SCAN single point, 4 runs (10 atoms): from 10 s (128 k-points, light settings) to 22 s (384 k-points) on 4 vCPUs (AMD EPYC), summing to 62 s.", "r²SCAN relaxation (10 atoms, 192 k-points, 6 steps): 10 s on 16 vCPUs (AMD EPYC).", "r²SCAN single point with band energies, 2 runs (10 atoms, 196 k-points): 14 s (bands at 101 k-points) and 14 s (bands at 289 k-points) on 16 vCPUs (AMD EPYC).", "r²SCAN single point with band energies, 2 runs (10 atoms, 196 k-points): 16 s (bands at 12 k-points) and 16 s (bands at 7 k-points) on 4 vCPUs (AMD EPYC).", "r²SCAN single point with density of states (10 atoms, 147 k-points, 1,176-point k-mesh for the density of states): 8 s on 16 vCPUs (AMD EPYC).", "r²SCAN+SOC single point with density of states (10 atoms, 147 k-points, 1,176-point k-mesh for the density of states): 33 s on 16 vCPUs (AMD EPYC).", "r²SCAN+SOC single point with band energies (10 atoms, 147 k-points, bands at 11 k-points): 13 s on 16 vCPUs (AMD EPYC).", "Together these used 32 vCPU-minutes."]}}